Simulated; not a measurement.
{"formula": "RbMg4Mn6O15", "space_group": "Im-3m", "property": "magnetic moments under pressure", "method": {"name": "r²SCAN+U (U = 1.7 eV on Mn), from cells of slightly less and more volume with the shape and atoms relaxed, at 0 K", "program": "dft", "known_error": "In our tests of r²SCAN on three strongly magnetic metals, the net moment's fall with pressure was within 12% of the measured one in two of them, but three times too small in YFe₂, and in 29 crystals whose d ln m/d ln V was 1 or more, another meta-GGA found no magnetic order in half, and typically differed by a factor of two in the rest."}, "notes": ["The remaining notes are on the crystal's structure and ground state.", "r²SCAN+U can choose the wrong magnetic order, or give one to a crystal that really has none."], "caution": "The crystal's structure or ground state is in some doubt; see the notes after the results.", "structure": {"cell": {"a": 8.29}, "sites": [["Rb", "2a", 0, 0, 0], ["Mg", "8c", 0.25, 0.25, 0.25], ["Mn", "12d", 0.25, 0, 0.5], ["O", "6b", 0, 0.5, 0.5], ["O", "24h", 0, 0.2697, 0.2697]], "relaxed_in": "r²SCAN+U (U = 1.7 eV on Mn)", "starting_structure": "a calculated one from the Materials Cloud three-dimensional crystals database, as copied in the data set Massive Atomic Diversity"}, "values": {"log_moment_slope_with_log_volume": 0.32, "hydrostatic_bulk_modulus_GPa": 127}, "ground_state": {"method": "r²SCAN+U", "program": "dft", "energy_above_hull_meV_per_atom": 0, "magnetic_order": "ferromagnetic"}, "notes_on_the_results": {"notes": ["With 2% less and more volume (steps of 0.02 in ln V), and the shape and atoms relaxed, in the same magnetic order, the pressure changes by +2.65 and −2.44 GPa, which is a bulk modulus of 127 GPa.", "The integral of the spin density's size, which is 0.88 μB per atom, changes by −0.62% when squeezed and by +0.65% when stretched, so d ln m/d ln V is 0.32. The net moment doesn't change.", "The remaining notes are on the crystal's structure and ground state.", "The crystal comes out as a metal with its U, which suits insulators: a U favours moments, and an order of charges or orbitals that would open a gap can be missed."]}, "run_times": {"this_property": ["r²SCAN+U relaxation in a fixed cell, 3 runs (26 atoms, 6×6×6 k-mesh, spin-polarised): from 15 s (2 steps) to 21 s (3 steps) on 16 vCPUs (AMD EPYC), summing to 55 s."]}}